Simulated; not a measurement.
{"series": "Loss of a proton from Sr(II) with 1 × citrate, at a net charge of q", "what_changes": "the net charge q, by protons", "about": "These values are gathered from the members' own records, and the series may have further members that aren't given here. A pair of members is compared in the methods that have both. The methods disagree on it if two put it in opposite orders, each by more than any stated margin, and it's otherwise too close to tell if one is within that margin. Signs are counted likewise. A percentage is null where the mean size is within the margin. Agreement between methods doesn't show that they're right.", "quantities": [{"quantity": "pKa, with 12 outer waters", "methods_and_checks": ["Single points in def2-TZVPD and SMD water, with any CCSD(T) in a local approximation (DLPNO) and near its basis limit, on B3LYP-D4's structures and vibrations of the lowest forms that a learned potential proposed, at 25 °C. Any CCSD(T) has ωB97M-V's outer waters. All methods share their arrangements, which scatter by about 6 kJ/mol a solute, so small differences between members may be chance. Against 183 pKa values of complexes and oxoacids that were measured, or follow from measured constants, ωB97M-V's values with 12 outer waters were 1.6 powers of ten off on average (26% of their mean size), with a mean error of −0.3. The other methods' average misses were: PBE0-D3(BJ) 2.2, r²SCAN-D4 2.6, CCSD(T) 2.1 (on 81). Between like-charged cases that differ only in the ion or the ligand, the 1548 changes were off by 55% of their measured mean size, and 90% of the 1221 of a power of ten or more had the right sign. Within one oxidation state, the 563 changes were off by 80% of their measured mean size, and 85% of the 362 of a power of ten or more had the right sign. The check of ωB97M-V, whose marks were 2 powers of ten, 50% and 85%, was missed. "], "members": [{"member": "q = 0", "note": "[Sr(C₆H₆O₇)(H₂O)₆] ⇌ [Sr(C₆H₅O₇)(H₂O)₅]⁻ + H₂O + H⁺.", "ωB97M-V": 2.9, "PBE0-D3(BJ)": 0.9, "r²SCAN-D4": 1.3}, {"member": "q = −1", "note": "[Sr(C₆H₅O₇)(H₂O)₅]⁻ ⇌ [Sr(C₆H₅O₇)(OH)(H₂O)₄]²⁻ + H⁺.", "ωB97M-V": 15.8, "PBE0-D3(BJ)": 14.9, "r²SCAN-D4": 13.4}], "agreement": {"margin": 0.5, "all methods": {"on_each_member's_sign": {"agree": 2, "disagree": 0}, "on_each_pair's_order": {"agree": 1, "disagree": 0}}, "PBE0-D3(BJ) against ωB97M-V": {"on_each_member's_sign": {"agree": 2, "disagree": 0}, "on_each_pair's_order": {"agree": 1, "disagree": 0}, "mean_difference": -1.45, "mean_absolute_difference_as_percent_of_the_mean_size": 15.5, "mean_absolute_difference_in_changes_between_members_as_percent_of_their_mean_size": 8.5}, "r²SCAN-D4 against ωB97M-V": {"on_each_member's_sign": {"agree": 2, "disagree": 0}, "on_each_pair's_order": {"agree": 1, "disagree": 0}, "mean_difference": -2.0, "mean_absolute_difference_as_percent_of_the_mean_size": 21.4, "mean_absolute_difference_in_changes_between_members_as_percent_of_their_mean_size": 6.2}}}, {"quantity": "pKa, with no outer waters", "methods_and_checks": ["Single points in def2-TZVPD and SMD water, with any CCSD(T) in a local approximation (DLPNO) and near its basis limit, on B3LYP-D4's structures and vibrations of the lowest forms that a learned potential proposed, at 25 °C. Each species' form was chosen by ωB97M-V, allowing for outer waters, and so needn't be its lowest without them, or in another method. Against 184 pKa values of complexes and oxoacids that were measured, or follow from measured constants, ωB97M-V's values with no outer waters were 3.7 powers of ten off on average (61% of their mean size), with a mean error of −1.6. The other methods' average misses were: PBE0-D3(BJ) 3.7, r²SCAN-D4 3.6, LC-ωPBE-D3(BJ) 3.8, CCSD(T) 4.3 (on 98). Between like-charged cases that differ only in the ion or the ligand, the 1583 changes were off by 91% of their measured mean size, and 87% of the 1256 of a power of ten or more had the right sign. Within one oxidation state, the 564 changes were off by 118% of their measured mean size, and 85% of the 363 of a power of ten or more had the right sign. The check of ωB97M-V, whose marks were 2 powers of ten, 50% and 85%, was missed. "], "members": [{"member": "q = 0", "note": "[Sr(C₆H₆O₇)(H₂O)₆] ⇌ [Sr(C₆H₅O₇)(H₂O)₅]⁻ + H₂O + H⁺.", "ωB97M-V": 3.6, "PBE0-D3(BJ)": 6.6, "r²SCAN-D4": 6.5, "LC-ωPBE-D3(BJ)": 5.6}, {"member": "q = −1", "note": "[Sr(C₆H₅O₇)(H₂O)₅]⁻ ⇌ [Sr(C₆H₅O₇)(OH)(H₂O)₄]²⁻ + H⁺.", "ωB97M-V": 17.8, "PBE0-D3(BJ)": 19.4, "r²SCAN-D4": 17.5, "LC-ωPBE-D3(BJ)": 20.7}], "agreement": {"margin": 0.5, "all methods": {"on_each_member's_sign": {"agree": 2, "disagree": 0}, "on_each_pair's_order": {"agree": 1, "disagree": 0}}, "PBE0-D3(BJ) against ωB97M-V": {"on_each_member's_sign": {"agree": 2, "disagree": 0}, "on_each_pair's_order": {"agree": 1, "disagree": 0}, "mean_difference": 2.3, "mean_absolute_difference_as_percent_of_the_mean_size": 21.5, "mean_absolute_difference_in_changes_between_members_as_percent_of_their_mean_size": 9.9}, "r²SCAN-D4 against ωB97M-V": {"on_each_member's_sign": {"agree": 2, "disagree": 0}, "on_each_pair's_order": {"agree": 1, "disagree": 0}, "mean_difference": 1.3, "mean_absolute_difference_as_percent_of_the_mean_size": 15.0, "mean_absolute_difference_in_changes_between_members_as_percent_of_their_mean_size": 22.5}, "LC-ωPBE-D3(BJ) against ωB97M-V": {"on_each_member's_sign": {"agree": 2, "disagree": 0}, "on_each_pair's_order": {"agree": 1, "disagree": 0}, "mean_difference": 2.45, "mean_absolute_difference_as_percent_of_the_mean_size": 22.9, "mean_absolute_difference_in_changes_between_members_as_percent_of_their_mean_size": 6.3}}}]}